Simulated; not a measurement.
{"material": "KTa₀.₂₅Nb₀.₇₅O₃/AgTaO₃ on KTa₀.₂₅Nb₀.₇₅O₃(001)", "family": "junctions of perovskite oxides", "design": {"substrate": "KTa0.25Nb0.75O3", "face": "001", "first": "KTa0.25Nb0.75O3", "second": "AgTaO3"}, "junction": "KTa₀.₂₅Nb₀.₇₅O₃/AgTaO₃ on KTa₀.₂₅Nb₀.₇₅O₃(001)", "structure": "perovskite", "substrate": "KTa₀.₂₅Nb₀.₇₅O₃", "face": "(001)", "method": {"program": "dft", "version": "0.2.0 for most permittivities and relaxations of superlattices", "settings": "PAW at 520 eV. Each layer is relaxed in r²SCAN as a strained bulk crystal. Its band edges are those of a dielectric-dependent hybrid, which is PBE0 with its share of exact exchange set once to the inverse of the layer's electronic permittivity in r²SCAN. r²SCAN adds the shifts from a finer k-mesh and from spin–orbit coupling. The potentials at the atoms of an r²SCAN superlattice line up the two layers, whose middles are held while the interfaces relax, and the barriers are the mean of its two interfaces'."}, "check_against_measurements": {"summary": "The barrier for holes was compared with five measured junctions (Schafranek et al., 2011; Treske et al., 2015; Baniecki et al., 2017; Kim et al., 2019; Hoffmann et al., 2026), which are too few for a verdict. Two of the five are photoemission values that their authors think 0.3 and 0.4 eV too small, and two more junctions were left out since laboratories disagree. Its mean error was 0.58 eV in a value, more than the measured values' mean size of 0.34 eV, and 0.43 eV in a change between two junctions, which beats predicting no change (0.73 eV) only through one of the five. Two barriers calculated as 1.1 eV were measured as 0.16 and 0.30 eV, and one calculated as −0.54 eV as 0.15 eV. HSE06, which hadn't been chosen beforehand, did better on the same five, with 0.37 eV in a value and 0.16 eV in a change. The barrier for electrons did worse than predicting no change, with a mean error of 1.2 eV on six junctions, whose values were derived from valence offsets and gaps, or from tunnelling fits that their authors call underestimates (Kim et al., 2017 and 2019; Cho et al., 2021). Alloys and the gaps are unchecked.", "properties": {"barrier for holes": {"bar": "missed, with too few cases, an error in a change of 0.43 eV, against a bar of 0.35 and 0.73 for predicting no change, and an error in a value of 0.58 eV, against a bar of 0.17", "least_change_taken_as_resolved": "0.75 eV"}}, "failed": {"barrier for electrons": "an error in a change of 0.83 eV, against a bar of 0.13 and 0.27 for predicting no change"}}, "warnings": "An alloy is one small ordered cell, the interfaces are undoped, and the atoms don't vibrate. Whether a layer could be grown, or would relax its strain, separate or take another structure, is untested. Each bulk layer keeps a centre of inversion, so a ferroelectric is calculated unpolarised. The superlattice's free planes can polarise. In five junctions with a titanate, barring their moves in the plane changed the r²SCAN line-up by up to 0.05 eV. Relaxed in the DFT code's r²SCAN, eleven alloys' lattice constants lay from 0.1% below to 0.8% above the interpolated ones, so an alloy's strains can be out by that much. Two B cations in equal amounts are in rock-salt order, whose gap may be far from a random alloy's. The layers share an AO plane at one interface and a BO₂ plane at the other, and the barriers are the mean of the two. Those planes leave no charge even where the cations' valences differ, so any electron gas is left out.", "definitions": "The barrier for electrons is the second layer's conduction edge less the first's, and that for holes is the first's valence edge less the second's. Of the four methods, the last is the result, and the only one that the check against measurements speaks of. The substrate only sets the lattice in the plane. Strain is positive under tension, against a lattice that in an alloy is interpolated linearly between calculated ones.", "barriers_from_the_first_layer_into_the_second_eV": {"r²SCAN": {"electrons": 0.7, "holes": -0.455}, "HSE06": {"electrons": 0.801, "holes": -0.389}, "dielectric-dependent hybrid": {"electrons": 0.752, "holes": -0.465}, "that hybrid with spin–orbit coupling": {"electrons": 0.756, "holes": -0.548}}, "calculated_alignment": "staggered (type II)", "layers": [{"material": "KTa₀.₂₅Nb₀.₇₅O₃", "is_an_ordered_model_of_an_alloy": true, "strains_along_the_cell_vectors_in_the_plane_percent": [0.0, 0.0], "principal_strains_in_the_plane_percent": [0.0, 0.0], "strain_along_the_growth_percent": 0.01, "mean_bonds_A": {"Ta–O": 1.996, "Nb–O": 1.998}, "mean_B_O_B_angles_degrees": {"in the plane": 180.0, "across the plane": 180.0}, "electronic_permittivity_r2scan": 5.52, "share_of_exact_exchange": 0.181, "orbitals_of_the_edges_r2scan": {"valence": {"O 2p": 1.0}, "conduction": {"Ta 5d": 0.015, "Nb 4d": 0.985}}, "gap_eV": {"r²SCAN": 1.993, "HSE06": 2.881, "dielectric-dependent hybrid": 3.043, "that hybrid with spin–orbit coupling": 3.019}, "structure_before_relaxing_A": {"symbols": ["O", "O", "O", "O", "O", "O", "O", "O", "O", "O", "O", "O", "Ta", "Nb", "Nb", "Nb", "K", "K", "K", "K"], "cell": [[5.649, 0.0, 0.0], [0.0, 5.649, 0.0], [0.0, 0.0, 7.989]], "positions": [[1.271025, 1.553475, -0.199722], [4.095525, 1.271025, 0.199722], [1.553475, 4.377975, -0.199722], [4.377975, 4.095525, 0.199722], [0.282454, 0.0, 1.99725], [2.542046, 2.8245, 1.99725], [1.271025, 1.553475, 4.194222], [4.095525, 1.271025, 3.794778], [1.553475, 4.377975, 4.194222], [4.377975, 4.095525, 3.794778], [-0.282454, 0.0, 5.99175], [3.106954, 2.8245, 5.99175], [0.0, 0.0, 0.0], [2.8245, 2.8245, 0.0], [0.0, 0.0, 3.9945], [2.8245, 2.8245, 3.9945], [2.8245, 0.0, 1.99725], [0.0, 2.8245, 1.99725], [2.8245, 0.0, 5.99175], [0.0, 2.8245, 5.99175]]}, "structure_after_relaxing_A": {"symbols": ["O", "O", "O", "O", "O", "O", "O", "O", "O", "O", "O", "O", "Ta", "Nb", "Nb", "Nb", "K", "K", "K", "K"], "cell": [[5.649, 0.0, 0.0], [0.0, 5.649, 0.0], [1.2e-05, -1e-05, 7.989655]], "positions": [[1.411068, 1.411091, 7.989617], [4.237901, 1.411053, 4.5e-05], [1.411111, 4.237938, 7.98961], [4.237943, 4.2379, 3.8e-05], [0.0001, -1.1e-05, 1.995743], [2.8244, 2.824479, 1.997378], [1.412139, 1.412164, 3.994866], [4.236888, 1.412089, 3.99478], [1.412124, 4.236901, 3.994875], [4.236873, 4.236826, 3.994789], [5.648912, 1e-06, 5.993912], [2.824612, 2.824512, 5.992277], [0.0, 0.0, -0.0], [2.8245, 2.8245, -0.0], [6e-06, -5e-06, 3.994828], [2.824506, 2.824495, 3.994828], [2.824536, -2.1e-05, 2.000396], [-2.4e-05, 2.824503, 2.000388], [2.824476, 1.1e-05, 5.989259], [3.6e-05, 2.824488, 5.989267]]}}, {"material": "AgTaO₃", "is_an_ordered_model_of_an_alloy": false, "strains_along_the_cell_vectors_in_the_plane_percent": [1.71, 1.71], "principal_strains_in_the_plane_percent": [1.71, 1.71], "strain_along_the_growth_percent": -0.96, "mean_bonds_A": {"Ta–O": 2.001}, "mean_B_O_B_angles_degrees": {"in the plane": 165.9, "across the plane": 158.9}, "electronic_permittivity_r2scan": 5.93, "share_of_exact_exchange": 0.169, "orbitals_of_the_edges_r2scan": {"valence": {"O 2p": 0.606, "Ag 4d": 0.394}, "conduction": {"Ta 5d": 0.999}}, "gap_eV": {"r²SCAN": 2.237, "HSE06": 3.293, "dielectric-dependent hybrid": 3.33, "that hybrid with spin–orbit coupling": 3.227}, "structure_before_relaxing_A": {"symbols": ["O", "O", "O", "O", "O", "O", "O", "O", "O", "O", "O", "O", "Ta", "Ta", "Ta", "Ta", "Ag", "Ag", "Ag", "Ag"], "cell": [[5.649, 0.0, 0.0], [0.0, 5.649, 0.0], [0.0, 0.0, 7.774482]], "positions": [[1.271025, 1.553475, -0.194375], [4.095525, 1.271025, 0.194375], [1.553475, 4.377975, -0.194375], [4.377975, 4.095525, 0.194375], [0.282431, 0.0, 1.943621], [2.542069, 2.8245, 1.943621], [1.271025, 1.553475, 4.081617], [4.095525, 1.271025, 3.692866], [1.553475, 4.377975, 4.081617], [4.377975, 4.095525, 3.692866], [-0.282431, 0.0, 5.830862], [3.106931, 2.8245, 5.830862], [0.0, 0.0, 0.0], [2.8245, 2.8245, 0.0], [0.0, 0.0, 3.887241], [2.8245, 2.8245, 3.887241], [2.8245, 0.0, 1.943621], [0.0, 2.8245, 1.943621], [2.8245, 0.0, 5.830862], [0.0, 2.8245, 5.830862]]}, "structure_after_relaxing_A": {"symbols": ["O", "O", "O", "O", "O", "O", "O", "O", "O", "O", "O", "O", "Ta", "Ta", "Ta", "Ta", "Ag", "Ag", "Ag", "Ag"], "cell": [[5.649, 0.0, 0.0], [0.0, 5.649, 0.0], [0.0, 0.0, 7.778351]], "positions": [[1.412057, 1.41242, 7.530976], [4.236557, 1.41208, 0.247375], [1.412443, 4.23692, 7.530976], [4.236943, 4.23658, 0.247375], [0.362937, 0.000128, 1.944588], [2.461563, 2.824628, 1.944588], [1.412057, 1.41242, 4.13655], [4.236557, 1.41208, 3.6418], [1.412443, 4.23692, 4.13655], [4.236943, 4.23658, 3.6418], [5.286063, -0.000128, 5.833763], [3.187437, 2.824372, 5.833763], [0.0, 0.0, 0.0], [2.8245, 2.8245, 0.0], [0.0, 0.0, 3.889175], [2.8245, 2.8245, 3.889175], [2.843892, 0.000709, 1.944588], [-0.019392, 2.825209, 1.944588], [2.805108, -0.000709, 5.833763], [0.019392, 2.823791, 5.833763]]}}], "superlattice": {"thicknesses_A": {"AgTaO₃": 21.4, "KTa₀.₂₅Nb₀.₇₅O₃": 26.0}, "atoms_held": [1, 3, 6, 8, 11, 14, 17, 20, 23, 26, 29, 31, 34, 36, 39, 42, 45, 48, 51, 53, 56, 59, 63, 66, 70, 73, 76, 79, 82, 85, 89, 92, 95, 98, 102, 105, 108, 111, 115, 118], "structure_before_relaxing_A": {"symbols": ["O", "O", "O", "O", "O", "O", "O", "O", "O", "O", "O", "O", "O", "O", "O", "O", "O", "O", "O", "O", "O", "O", "O", "O", "O", "O", "O", "O", "O", "O", "O", "O", "O", "Ta", "Ta", "Ta", "Ta", "Ta", "Ta", "Ta", "Ta", "Ta", "Ta", "Ta", "Ag", "Ag", "Ag", "Ag", "Ag", "Ag", "Ag", "Ag", "Ag", "Ag", "Ag", "O", "O", "O", "O", "O", "O", "O", "O", "O", "O", "O", "O", "O", "O", "O", "O", "O", "O", "O", "O", "O", "O", "O", "O", "O", "O", "O", "O", "O", "O", "O", "O", "O", "O", "O", "O", "O", "O", "O", "Ta", "Ta", "Ta", "Nb", "Nb", "Nb", "Nb", "Nb", "Nb", "Nb", "Nb", "Nb", "Nb", "K", "K", "K", "K", "K", "K", "K", "K", "K", "K", "K", "K", "K"], "cell": [[5.649, 0.0, 0.0], [0.0, 5.649, 0.0], [3.9e-05, -3.3e-05, 47.356844]], "positions": [[1.412096, 1.412388, 47.109469], [1.412057, 1.41242, 7.530976], [1.412057, 1.41242, 15.309327], [4.236557, 1.41208, 8.025726], [4.236557, 1.41208, 15.804077], [1.412482, 4.236888, 47.109469], [1.412443, 4.23692, 7.530976], [1.412443, 4.23692, 15.309327], [4.236943, 4.23658, 8.025726], [4.236943, 4.23658, 15.804077], [0.362937, 0.000128, 1.944588], [0.362937, 0.000128, 9.722939], [0.362937, 0.000128, 17.50129], [2.461563, 2.824628, 1.944588], [2.461563, 2.824628, 9.722939], [2.461563, 2.824628, 17.50129], [1.412057, 1.41242, 4.13655], [1.412057, 1.41242, 11.914901], [1.412057, 1.41242, 19.693252], [4.236557, 1.41208, 3.6418], [4.236557, 1.41208, 11.420151], [4.236557, 1.41208, 19.198502], [1.412443, 4.23692, 4.13655], [1.412443, 4.23692, 11.914901], [1.412443, 4.23692, 19.693252], [4.236943, 4.23658, 3.6418], [4.236943, 4.23658, 11.420151], [4.236943, 4.23658, 19.198502], [5.286063, 5.648872, 5.833763], [5.286063, 5.648872, 13.612114], [3.187437, 2.824372, 5.833763], [3.187437, 2.824372, 13.612114], [3.187437, 2.824372, 21.390465], [-0.0, -0.0, 0.0], [5.649, -0.0, 7.778351], [5.649, -0.0, 15.556702], [2.8245, 2.8245, 7.778351], [2.8245, 2.8245, 15.556702], [5.649, -0.0, 3.889175], [5.649, -0.0, 11.667526], [5.649, -0.0, 19.445877], [2.8245, 2.8245, 3.889175], [2.8245, 2.8245, 11.667526], [2.8245, 2.8245, 19.445877], [2.843892, 0.000709, 1.944588], [2.843892, 0.000709, 9.722939], [2.843892, 0.000709, 17.50129], [5.629608, 2.825209, 1.944588], [5.629608, 2.825209, 9.722939], [5.629608, 2.825209, 17.50129], [2.805108, 5.648291, 5.833763], [2.805108, 5.648291, 13.612114], [0.019392, 2.823791, 5.833763], [0.019392, 2.823791, 13.612114], [0.019392, 2.823791, 21.390465], [1.411059, 1.411098, 23.387841], [1.411071, 1.411088, 31.377496], [1.411083, 1.411078, 39.367151], [4.237904, 1.41105, 23.387924], [4.237916, 1.41104, 31.377579], [4.237928, 1.41103, 39.367234], [4.237901, 1.411053, 4.5e-05], [1.411102, 4.237945, 23.387834], [1.411114, 4.237935, 31.377489], [1.411126, 4.237925, 39.367144], [4.237946, 4.237897, 23.387917], [4.237958, 4.237887, 31.377572], [4.23797, 4.237877, 39.367227], [4.237943, 4.2379, 3.8e-05], [0.000103, -1.4e-05, 25.383622], [0.000115, 5.648976, 33.373277], [0.000127, 5.648966, 41.362932], [2.824403, 2.824476, 25.385257], [2.824415, 2.824466, 33.374912], [2.824427, 2.824456, 41.364567], [1.412142, 1.412161, 27.382745], [1.412154, 1.412151, 35.3724], [1.412166, 1.412141, 43.362055], [4.236891, 1.412086, 27.382659], [4.236903, 1.412076, 35.372314], [4.236915, 1.412066, 43.361969], [1.412127, 4.236898, 27.382754], [1.412139, 4.236888, 35.372409], [1.412151, 4.236878, 43.362064], [4.236876, 4.236823, 27.382668], [4.236888, 4.236813, 35.372323], [4.2369, 4.236803, 43.361978], [5.648903, 8e-06, 21.392136], [5.648915, -2e-06, 29.381791], [5.648927, -1.2e-05, 37.371446], [5.648939, -2.2e-05, 45.361101], [2.824615, 2.824509, 29.380156], [2.824627, 2.824499, 37.369811], [2.824639, 2.824489, 45.359466], [5.649003, -3e-06, 23.387879], [5.649015, -1.3e-05, 31.377534], [5.649027, -2.3e-05, 39.367189], [2.824503, 2.824497, 23.387879], [2.824515, 2.824487, 31.377534], [2.824527, 2.824477, 39.367189], [2.8245, 2.8245, -0.0], [5.649009, -8e-06, 27.382707], [5.649021, -1.8e-05, 35.372362], [5.649033, -2.8e-05, 43.362017], [2.824509, 2.824492, 27.382707], [2.824521, 2.824482, 35.372362], [2.824533, 2.824472, 43.362017], [2.824539, 5.648976, 25.388275], [2.824551, 5.648966, 33.37793], [2.824563, 5.648956, 41.367585], [5.648979, 2.8245, 25.388267], [5.648991, 2.82449, 33.377922], [5.649003, 2.82448, 41.367577], [2.824467, 1.8e-05, 21.387483], [2.824479, 8e-06, 29.377138], [2.824491, -2e-06, 37.366793], [2.824503, -1.2e-05, 45.356448], [3.9e-05, 2.824485, 29.377146], [5.1e-05, 2.824475, 37.366801], [6.3e-05, 2.824465, 45.356456]]}, "structure_after_relaxing_A": {"symbols": ["O", "O", "O", "O", "O", "O", "O", "O", "O", "O", "O", "O", "O", "O", "O", "O", "O", "O", "O", "O", "O", "O", "O", "O", "O", "O", "O", "O", "O", "O", "O", "O", "O", "Ta", "Ta", "Ta", "Ta", "Ta", "Ta", "Ta", "Ta", "Ta", "Ta", "Ta", "Ag", "Ag", "Ag", "Ag", "Ag", "Ag", "Ag", "Ag", "Ag", "Ag", "Ag", "O", "O", "O", "O", "O", "O", "O", "O", "O", "O", "O", "O", "O", "O", "O", "O", "O", "O", "O", "O", "O", "O", "O", "O", "O", "O", "O", "O", "O", "O", "O", "O", "O", "O", "O", "O", "O", "O", "O", "Ta", "Ta", "Ta", "Nb", "Nb", "Nb", "Nb", "Nb", "Nb", "Nb", "Nb", "Nb", "Nb", "K", "K", "K", "K", "K", "K", "K", "K", "K", "K", "K", "K", "K"], "cell": [[5.649, 0.0, 0.0], [0.0, 5.649, 0.0], [3.9e-05, -3.3e-05, 47.356844]], "positions": [[1.425148, 1.384646, 47.223974], [1.412057, 1.41242, 7.530976], [1.4993, 1.313358, 15.330638], [4.236557, 1.41208, 8.025726], [4.335602, 1.505583, 15.79032], [1.437741, 4.224499, 47.232533], [1.412443, 4.23692, 7.530976], [1.324701, 4.146164, 15.324731], [4.236943, 4.23658, 8.025726], [4.14143, 4.322548, 15.789115], [0.276807, -0.027273, 1.94491], [0.362937, 0.000128, 9.722939], [0.314882, -0.041121, 17.504506], [2.564965, 2.77629, 1.95059], [2.461563, 2.824628, 9.722939], [2.549362, 2.798421, 17.492399], [1.554171, 1.288727, 4.110409], [1.412057, 1.41242, 11.914901], [1.390216, 1.392415, 19.597164], [4.391087, 1.536084, 3.675034], [4.236557, 1.41208, 11.420151], [4.214764, 1.381271, 19.305096], [1.317237, 4.112589, 4.099711], [1.412443, 4.23692, 11.914901], [1.369058, 4.187096, 19.612906], [4.130887, 4.364047, 3.667495], [4.236943, 4.23658, 11.420151], [4.199774, 4.23371, 19.311272], [5.30651, 5.659526, 5.83165], [5.286063, 5.648872, 13.612114], [3.174337, 2.83585, 5.839132], [3.187437, 2.824372, 13.612114], [3.006575, 2.802012, 21.425829], [-0.077161, -0.018563, -0.00234], [5.649, 0.0, 7.778351], [5.523521, 0.008456, 15.575917], [2.8245, 2.8245, 7.778351], [2.706575, 2.817498, 15.533551], [5.79064, -0.008965, 3.909569], [5.649, 0.0, 11.667526], [5.555607, -0.0164, 19.440242], [2.976508, 2.839154, 3.873744], [2.8245, 2.8245, 11.667526], [2.694405, 2.805062, 19.460722], [2.858576, 0.019822, 1.931672], [2.843892, 0.000709, 9.722939], [2.77817, -0.01191, 17.506937], [5.655386, 2.818078, 1.912672], [5.629608, 2.825209, 9.722939], [5.559831, 2.839671, 17.530848], [2.849601, 5.644167, 5.853629], [2.805108, 5.648291, 13.612114], [0.057044, 2.798955, 5.831995], [0.019392, 2.823791, 13.612114], [-0.097781, 2.809684, 21.431962], [1.419926, 1.401876, 23.35676], [1.411071, 1.411088, 31.377496], [1.437198, 1.402091, 39.359935], [4.244658, 1.390476, 23.456698], [4.237916, 1.41104, 31.377579], [4.263841, 1.407455, 39.370976], [4.252598, 1.38149, 0.08636], [1.41878, 4.217395, 23.354101], [1.411114, 4.237935, 31.377489], [1.436916, 4.234976, 39.360495], [4.243572, 4.231499, 23.452761], [4.237958, 4.237887, 31.377572], [4.264453, 4.229161, 39.370514], [4.267747, 4.199584, 0.09199], [0.050196, -0.011908, 25.395763], [0.000115, 5.648976, 33.373277], [0.012423, 5.63897, 41.361103], [2.80924, 2.814995, 25.38807], [2.824415, 2.824466, 33.374912], [2.800328, 2.81374, 41.358952], [1.441946, 1.407488, 27.399473], [1.412154, 1.412151, 35.3724], [1.370405, 1.397612, 43.382259], [4.265959, 1.402622, 27.376696], [4.236903, 1.412076, 35.372314], [4.197074, 1.39603, 43.332558], [1.441675, 4.227265, 27.399827], [1.412139, 4.236888, 35.372409], [1.370107, 4.221531, 43.379533], [4.265635, 4.231732, 27.377822], [4.236888, 4.236813, 35.372323], [4.196431, 4.224319, 43.332057], [5.546114, -0.012624, 21.419052], [5.655212, -0.003816, 29.384961], [5.648927, -1.2e-05, 37.371446], [5.577477, -0.023196, 45.359072], [2.842062, 2.820635, 29.383408], [2.824627, 2.824499, 37.369811], [2.878511, 2.806434, 45.347196], [5.533409, -0.012995, 23.403078], [5.649015, -1.3e-05, 31.377534], [5.577463, -0.001982, 39.366307], [2.716489, 2.81048, 23.398205], [2.824515, 2.824487, 31.377534], [2.747784, 2.822541, 39.365115], [2.70205, 2.806949, -0.019166], [5.522453, -0.007445, 27.385248], [5.649021, -1.8e-05, 35.372362], [5.756699, -0.014641, 43.359434], [2.69399, 2.817471, 27.389555], [2.824521, 2.824482, 35.372362], [2.938869, 2.810276, 43.353764], [2.766803, 5.638233, 25.396561], [2.824551, 5.648966, 33.37793], [2.831817, 5.640632, 41.356594], [5.58821, 2.814017, 25.391186], [5.648991, 2.82449, 33.377922], [5.655471, 2.816095, 41.358625], [2.773394, -0.019542, 21.431874], [2.796088, -0.003511, 29.390712], [2.824491, -2e-06, 37.366793], [2.832811, -0.016607, 45.344741], [-0.031064, 2.820915, 29.389538], [5.1e-05, 2.824475, 37.366801], [-0.010775, 2.807565, 45.350498]]}}, "run_times": ["r²SCAN relaxation of a strained layer in the DFT code, 4 runs (20 atoms): 31 to 87 s each on 16 vCPUs (AMD EPYC, Intel Xeon).", "r²SCAN bands and permittivity of a strained layer in the DFT code, 2 runs (20 atoms): 63 to 158 s each on 16 vCPUs (AMD EPYC, Intel Xeon).", "r²SCAN, HSE06, dielectric-dependent hybrid and spin–orbit levels of a strained layer in the DFT code, 2 runs (20 atoms): 105 to 116 s each on 16 vCPUs (AMD EPYC).", "r²SCAN relaxation of the superlattice (120 atoms): 694 s on 16 vCPUs (Intel Xeon)."]}